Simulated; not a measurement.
{"formula": "CuP10", "space_group": "P-1", "property": "point defect", "of": {"defect": "Si on P's site", "site": ["P", "2i", 0.5002, 0.6278, 0.2487]}, "method": {"name": "HSE06 supercell at one k-point, with the atoms held where r²SCAN+rVV10 left them after a search in PBEsol, and corrected for its size", "program": "VASP 6.6.1, with our DFT code for the band gap and the permittivities, and pydefect 0.10.1 for the correction"}, "notes": ["Only the nearest neighbours are listed, so longer bonds may be left out.", "The remaining notes are on the crystal's structure and ground state.", "The gap in r²SCAN+rVV10 is typically 20 to 30% too narrow, by our tests."], "caution": "Some of these results are doubtful; see the notes after them.", "structure": {"cell": {"a": 7.114, "b": 11.495, "c": 11.83, "alpha": 68.08, "beta": 83.5, "gamma": 84.02}, "sites": [["Cu", "2i", 0.2294, 0.1176, 0.468], ["Cu", "2i", 0.2262, 0.823, 0.7524], ["P", "2i", 0.0542, 0.3203, 0.9201], ["P", "2i", 0.0547, 0.5482, 0.6916], ["P", "2i", 0.0619, 0.8305, 0.462], ["P", "2i", 0.0672, 0.1018, 0.2005], ["P", "2i", 0.1626, 0.8968, 0.2638], ["P", "2i", 0.1672, 0.6307, 0.5004], ["P", "2i", 0.1725, 0.1276, 0.0086], ["P", "2i", 0.1848, 0.355, 0.7338], ["P", "2i", 0.2258, 0.4393, 0.9776], ["P", "2i", 0.2491, 0.2044, 0.259], ["P", "2i", 0.2504, 0.9054, 0.5453], ["P", "2i", 0.239, 0.6117, 0.795], ["P", "2i", 0.4796, 0.4271, 0.2918], ["P", "2i", 0.4892, 0.6497, 0.0567], ["P", "2i", 0.4766, 0.9063, 0.2677], ["P", "2i", 0.4881, 0.1594, 0.5327], ["P", "2i", 0.4794, 0.6381, 0.5127], ["P", "2i", 0.4849, 0.1471, 0.0131], ["P", "2i", 0.4925, 0.8862, 0.7923], ["P", "2i", 0.5002, 0.6278, 0.2487]], "relaxed_in": "r²SCAN+rVV10", "starting_structure": "a calculated one from the Materials Project"}, "values": {"host_band_gap_eV": 1.67, "stable_charges": [0, -1], "transition_levels": [{"charges": "0/-1", "above_valence_band_eV": null, "below_conduction_band_eV": null}]}, "ground_state": {"method": "r²SCAN+rVV10", "program": "our DFT code", "energy_above_hull_meV_per_atom": 0, "magnetic_order": "none"}, "notes_on_the_results": {"notes": ["Charges from +1 to −1 were calculated, in a supercell of 88 atoms whose images lie 12.9 Å apart. There, at one mean-value k-point, away from Γ, VASP relaxed ten defect structures with PBEsol, and then, with r²SCAN+rVV10, the best at each charge that the defect held. A relaxation stops, often at its first step in the second functional, once it is predicted to gain under 4 meV more in the first or 8 meV in the second, and that gain is counted. One that runs out of steps may have up to 50 meV left. The size correction (after Kumagai and Oba) uses a static permittivity of 7.8 to 12.4 by axis. Of three sites it is on the one that is lowest at a charge of −1, by 0.23 and 0.59 eV in PBEsol. Its other charges were started only there, and on another site its levels may differ. Of the 20 sites that P has, only three were calculated.", "VASP then ran HSE06 on two of the defect's structures and on the perfect cell, with the atoms held. Those are the states that were stable in r²SCAN or might become so, and the hybrid hasn't tested any other charge. The valence-band top is the perfect cell's highest level, moved by r²SCAN's step from its k-point to the true top, and the gap of 1.7 eV is HSE06's by our DFT code.", "A carrier is widely spread in the hybrid. In so small a cell its exchange with itself and the size correction then make its level too deep, so that isn't settled. In our tests such acceptors came out 0.15 to 0.35 eV deeper than measured.", "As the Fermi level rises through the gap, the defect's charge goes from 0 to −1. (0/−1) isn't settled, and came out 0.67 eV above the valence-band top and 1.00 eV below the conduction-band bottom. No positive state was found to be stable in the gap.", "Counting from the valence-band top, the study from r²SCAN+rVV10's energies, in the same gap, has (0/−1) at 0.43 eV.", "At a charge of −1, it has 3 P at 2.27 to 2.37 Å, where P had 3 P at 2.19 to 2.31 Å, and lies 0.3 Å off the site. At a charge of 0, with one unpaired electron and 35% of the atoms' spin on one Si and one P, it has 4 P at 2.29 to 2.74 Å, where P had 3 P at 2.19 to 2.31 Å, and lies 0.4 Å off the site.", "At a charge of 0 a carrier has a wide orbital, which in so small a cell gains up to 0.07 eV too much by exchange with itself, so it may be bound that much less."], "on_the_method": {"known_error": "Only two deep acceptors' levels were checked, which were 0.06 and 0.13 eV deeper than measured."}}, "run_times": {"this_property": ["Our DFT code, r²SCAN single point, 2 runs (44 atoms): 15 s (12 k-points) and 27 s (54 k-points) on 16 vCPUs (AMD EPYC).", "Our DFT code, r²SCAN single point with band energies, 3 runs (44 atoms, 12 k-points): from 28 s (bands at 45 k-points) to 51 s (bands at 84 k-points) on 16 vCPUs (AMD EPYC), summing to 1.9 min.", "Our DFT code, HSE06 single point with band energies (44 atoms, 8 k-points, bands at 5 k-points): 7.0 min on 32 vCPUs (AMD EPYC).", "Our DFT code, r²SCAN single point with band energies (44 atoms, 24 k-points, bands at 4 k-points): 15 s on 16 vCPUs (AMD EPYC).", "Our DFT code, r²SCAN DFPT Γ-point phonons, permittivity and Born charges with their ground state (44 atoms, 36 k-points, further k-points of its own for the field's response): 10 min on 16 vCPUs (AMD EPYC).", "pydefect, finite-size charge corrections, 10 runs: 2 to 3 s each on 4 vCPUs (AMD EPYC), summing to 24 s.", "Its runs, timed or not, include those on the perfect crystal, and the semilocal search for the defect's structures."]}}